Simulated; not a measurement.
{"material": "amorphous Ta₅₃Nb₄₇ oxide", "family": "amorphous high-κ oxides", "design": {"base": "Ta", "second": "Nb", "second_percent": 47, "third": null, "third_percent": 0, "fourth": null, "fourth_percent": 0, "nitrogen": 0}, "nominal_atomic_percent": {"Nb": 13.43, "O": 71.43, "Ta": 15.14}, "method": "One cell of this glass, which learned potentials quenched from the melt and DFT then relaxed. One cell's values scatter about the glass's. Springs kept the hot anions from pairing. So fast a quench leaves more disorder than a real glass has, and the composition may really crystallise or unmix. VASP then calculated the cells in r²SCAN+rVV10 at one k-point, without spin. A learned potential proposes how the ions follow a strain or a field, and directions in which it slides are pinned. That can leave one cell's modulus a fifth too high. The moduli are Voigt's averages, an upper bound. Neighbours are counted within 1.32 times the cation's usual distance to its three nearest anions, and their means are over the cations. The mean bond length averages each kind of bond's median. The formation energy is from the elements' crystals and molecules, with no correction. The electrons' responses are plain r²SCAN's. The spectrum is of independent electrons on a finer mesh, with the empty bands raised by HSE06's shift. Tauc's line is fitted where α is 30,000 to 200,000 per cm, and no gap is given where it ends well below the cells' lowest transitions. The index is at 633 nm, from ε∞ in a finite field, with that spectrum's dispersion.", "check_against_measurements": {"summary": "Against measurements on dense films and bulk glasses of oxides and oxynitrides, this method's mean error, and its root-mean-square error in a change, were: density 1% low and 5% (45 cases); Young's modulus 18% low and 21% (29 cases); index 1% high and 3% (34 cases); dielectric constant κ 3% low and 37% (76 cases); Tauc gap 13% low and 23% (31 cases, and 1 with no value). Over amorphous materials of all sorts, they were 1% high and 2% for 50 bond lengths, and 1% high and 13% for 53 coordination numbers. No formation energy or thermal conductivity was compared.", "properties": {"density": {"bar": "met", "least_change_taken_as_resolved": "12%"}, "Young's modulus": {"bar": "missed, with an error in a change of 21% (23% among films), against a bar of 11% and 64% for predicting no change", "least_change_taken_as_resolved": "26%"}, "refractive index": {"bar": "missed, with an error in a change of 4.1% among films, against a bar of 3.5% and 19% for predicting no change", "least_change_taken_as_resolved": "7%"}, "dielectric constant κ": {"bar": "missed, with an error in a change of 37% (45% among films), against a bar of 15% and 90% for predicting no change", "least_change_taken_as_resolved": "57%"}, "Tauc gap": {"bar": "missed, with an error in a change of 23%, against a bar of 9% and 39% for predicting no change", "least_change_taken_as_resolved": "26%"}, "mean bond length": {"bar": "missed, with an error in a change of 2.7% among films, against a bar of 2% and 22% for predicting no change", "least_change_taken_as_resolved": "4%"}, "mean coordination number": {"bar": "missed, with an error in a change of 13% (15% among films), against a bar of 10% and 69% for predicting no change", "least_change_taken_as_resolved": "17%"}}}, "atoms_in_the_cell": {"Nb": 13, "O": 70, "Ta": 15}, "density_g_per_cm3": 5.528, "youngs_modulus_gpa": 66.275, "mean_coordination": 5.607, "mean_bond_length_angstrom": 1.966, "formation_energy_ev_per_atom": -2.914, "static_dielectric_constant": 18.94, "refractive_index": 2.061, "tauc_gap_ev": 4.46, "bulk_modulus_gpa": 48.667, "shear_modulus_gpa": 26.03, "electronic_dielectric_constant": 4.049, "hse06_gap_between_levels_at_gamma_ev": 4.444, "failures": [], "structure_from_the_learned_potential": {"cubic_cell_side_angstrom": 11.492, "positions_angstrom": {"Nb": [[1.957, 9.07, 10.768], [11.375, 2.584, 0.266], [1.455, 2.415, 5.943], [3.797, 9.181, 3.097], [8.609, 4.076, 0.064], [10.979, 7.308, 4.867], [4.255, 1.438, 10.149], [0.198, 10.693, 4.726], [0.74, 7.438, 1.917], [6.426, 9.3, 1.605], [9.505, 10.369, 6.89], [5.35, 8.586, 9.556], [5.333, 4.023, 0.604]], "O": [[0.554, 1.954, 7.53], [5.524, 4.381, 2.427], [10.305, 9.3, 5.42], [6.505, 4.918, 10.959], [10.338, 7.454, 1.21], [10.501, 11.203, 8.35], [7.863, 8.209, 2.239], [6.094, 1.613, 7.155], [6.419, 4.333, 7.747], [4.634, 10.75, 6.306], [2.636, 10.675, 0.154], [2.518, 7.92, 2.419], [0.163, 8.522, 3.522], [2.497, 7.495, 6.78], [5.891, 6.871, 9.235], [2.496, 3.956, 4.976], [11.451, 11.28, 3.016], [8.409, 6.379, 8.019], [9.178, 7.018, 4.371], [5.115, 3.198, 5.084], [7.578, 11.068, 1.53], [2.708, 3.75, 2.639], [7.006, 2.818, 0.748], [11.464, 3.307, 2.178], [11.227, 1.446, 10.186], [0.702, 10.524, 9.999], [2.453, 10.567, 2.861], [5.135, 8.041, 2.18], [9.307, 2.246, 0.485], [4.764, 0.092, 8.923], [10.941, 5.976, 3.121], [5.207, 10.442, 2.565], [2.181, 5.799, 9.453], [11.015, 6.519, 9.311], [3.203, 2.387, 6.869], [0.163, 3.369, 4.833], [1.429, 5.14, 7.106], [4.027, 5.915, 4.34], [6.239, 9.116, 11.266], [4.267, 2.545, 0.307], [1.501, 8.42, 8.977], [11.237, 7.137, 6.71], [0.772, 9.239, 0.933], [4.698, 2.841, 9.111], [2.163, 10.958, 7.694], [10.547, 0.198, 5.783], [8.396, 6.532, 10.531], [1.489, 9.637, 5.625], [10.423, 4.369, 11.467], [8.513, 0.245, 10.319], [8.358, 5.251, 1.666], [3.725, 8.485, 10.655], [4.122, 4.98, 6.914], [9.755, 9.073, 10.4], [7.772, 10.985, 6.655], [8.38, 3.94, 9.694], [9.226, 8.834, 7.887], [1.352, 5.601, 1.647], [2.4, 1.311, 9.776], [1.416, 7.239, 11.436], [6.521, 9.732, 8.607], [3.884, 8.857, 4.909], [10.746, 11.245, 0.636], [4.099, 8.872, 8.121], [1.26, 1.434, 1.025], [1.221, 6.156, 4.601], [1.336, 3.678, 11.093], [1.505, 0.843, 5.06], [5.9, 0.713, 11.103], [3.895, 5.274, 0.194]], "Ta": [[4.932, 3.198, 7.046], [2.103, 5.373, 11.27], [0.917, 4.359, 3.357], [10.225, 10.888, 10.417], [4.186, 4.182, 3.765], [1.06, 6.749, 8.175], [5.976, 11.258, 7.458], [7.211, 5.373, 9.041], [1.2, 11.116, 1.481], [9.108, 6.778, 2.402], [1.03, 0.547, 8.745], [9.423, 7.466, 9.32], [2.756, 5.811, 5.916], [7.574, 0.946, 0.316], [3.116, 9.531, 6.65]]}}, "structure_relaxed_by_dft": {"cubic_cell_side_angstrom": 11.484, "positions_angstrom": {"Nb": [[1.953, 9.067, 10.776], [11.358, 2.574, 0.274], [1.454, 2.412, 5.944], [3.77, 9.216, 3.108], [8.601, 4.127, 0.035], [10.97, 7.295, 4.862], [4.254, 1.422, 10.142], [0.229, 10.659, 4.709], [0.745, 7.431, 1.923], [6.41, 9.342, 1.616], [9.51, 10.329, 6.876], [5.379, 8.601, 9.552], [5.329, 4.03, 0.585]], "O": [[0.543, 1.97, 7.531], [5.509, 4.369, 2.41], [10.295, 9.276, 5.414], [6.455, 4.938, 10.894], [10.332, 7.436, 1.206], [10.536, 11.144, 8.361], [7.843, 8.237, 2.233], [6.097, 1.59, 7.161], [6.425, 4.321, 7.706], [4.612, 10.761, 6.278], [2.641, 10.646, 0.245], [2.509, 7.928, 2.393], [0.148, 8.528, 3.525], [2.502, 7.485, 6.787], [5.928, 6.891, 9.217], [2.491, 3.965, 4.972], [11.383, 11.307, 3.027], [8.429, 6.382, 8.021], [9.16, 7.013, 4.364], [5.11, 3.175, 5.081], [7.553, 11.105, 1.561], [2.677, 3.744, 2.627], [7.014, 2.86, 0.712], [11.436, 3.325, 2.155], [11.211, 1.423, 10.17], [0.74, 10.532, 10.041], [2.348, 10.54, 2.956], [5.106, 8.086, 2.168], [9.312, 2.266, 0.48], [4.772, 0.065, 8.926], [10.929, 5.974, 3.14], [5.146, 10.482, 2.571], [2.194, 5.789, 9.425], [11.025, 6.496, 9.314], [3.188, 2.388, 6.864], [0.165, 3.373, 4.828], [1.436, 5.14, 7.075], [4.054, 5.885, 4.337], [6.244, 9.14, 11.27], [4.269, 2.55, 0.298], [1.515, 8.422, 8.965], [11.225, 7.123, 6.703], [0.74, 9.227, 0.941], [4.704, 2.816, 9.086], [2.161, 10.935, 7.694], [10.6, 0.163, 5.817], [8.444, 6.442, 10.56], [1.477, 9.581, 5.642], [10.419, 4.379, 11.437], [8.508, 0.245, 10.308], [8.317, 5.271, 1.663], [3.728, 8.517, 10.618], [4.125, 4.966, 6.926], [9.77, 9.056, 10.402], [7.774, 10.944, 6.622], [8.357, 3.916, 9.667], [9.229, 8.83, 7.908], [1.333, 5.588, 1.628], [2.405, 1.286, 9.761], [1.402, 7.235, 11.418], [6.568, 9.734, 8.618], [3.874, 8.833, 4.907], [10.726, 11.238, 0.646], [4.148, 8.847, 8.088], [1.249, 1.432, 1.039], [1.248, 6.173, 4.565], [1.321, 3.661, 11.069], [1.523, 0.842, 5.058], [5.915, 0.741, 11.094], [3.87, 5.273, 0.194]], "Ta": [[4.928, 3.18, 7.037], [2.084, 5.365, 11.248], [0.911, 4.365, 3.353], [10.217, 10.886, 10.401], [4.178, 4.145, 3.754], [1.071, 6.744, 8.162], [5.977, 11.227, 7.439], [7.202, 5.364, 9.006], [1.145, 11.102, 1.498], [9.081, 6.792, 2.399], [1.016, 0.55, 8.73], [9.435, 7.439, 9.35], [2.785, 5.807, 5.902], [7.591, 0.976, 0.324], [3.117, 9.522, 6.657]]}}, "run_times": ["melt and quench on the learned potential PET-MAD-S 1.6, 6 runs (98 atoms): 6,275 to 8,030 s each on 4 vCPUs (AMD EPYC).", "r²SCAN+rVV10 relaxation in VASP, 6 runs (98 atoms): 383 to 1,455 s each on 16 vCPUs (AMD EPYC, Intel Xeon).", "r²SCAN response to a field in VASP, 4 runs (98 atoms): 1,919 to 2,686 s each on 16 vCPUs (AMD EPYC, Intel Xeon).", "r²SCAN+rVV10 force constants in VASP, 4 runs (98 atoms): 536 to 1,220 s each on 16 vCPUs (AMD EPYC, Intel Xeon).", "r²SCAN+rVV10 elastic constants in VASP, 6 runs (98 atoms): 798 to 1,574 s each on 16 vCPUs (AMD EPYC, Intel Xeon).", "HSE06 levels in VASP, 4 runs (98 atoms): 212 to 529 s each on 16 vCPUs (AMD EPYC, Intel Xeon).", "r²SCAN optical spectrum in VASP, 4 runs (98 atoms): 709 to 977 s each on 16 vCPUs (AMD EPYC).", "r²SCAN response to a field in VASP (again, by damped steps, as the Born charges had missed their sum rule) (98 atoms): 2,412 s on 16 vCPUs (Intel Xeon)."]}